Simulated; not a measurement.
{"formula": "Ba2Pd4SnBi3", "space_group": "P-4m2", "property": "plasma frequency and Fermi velocity", "method": {"name": "r²SCAN+rVV10", "program": "The DFT code and BoltzTraP2 26.3.1", "known_error": "In our tests on 28 metals, its plasma frequencies missed the measured ones by 13% in the median and were mostly too high, most of all in the magnets Fe and FeSn, at 1.7 and 2.6 times the measured."}, "notes": ["BoltzTraP2 interpolated the bands from 544 irreducible k-points. The sums over the Fermi surface are at 300 K, without spin–orbit coupling. The plasma frequency is Drude's, unscreened. All electrons are taken to have one mean free path λ, which isn't calculated. Correlations that make electrons heavier are left out."], "structure": {"cell": {"a": 4.832, "c": 10.932}, "sites": [["Ba", "2g", 0, 0.5, 0.2438], ["Pd", "1a", 0, 0, 0], ["Pd", "1b", 0.5, 0.5, 0], ["Pd", "2g", 0, 0.5, 0.6223], ["Sn", "1c", 0.5, 0.5, 0.5], ["Bi", "1d", 0, 0, 0.5], ["Bi", "2g", 0, 0.5, 0.8759]], "relaxed_in": "r²SCAN+rVV10", "starting_structure": "a calculated one from the Alexandria database"}, "values": {"plasma_frequency_eV": 4.13, "rms_fermi_velocity_1e5_m_per_s": 5.73, "resistivity_times_mean_free_path_1e-16_ohm_m2": 17.1, "lowest_plasma_frequency_eV": 2.41, "highest_plasma_frequency_eV": 4.77, "resistivity_times_mean_free_path_along_best_axis_1e-16_ohm_m2": 13.2, "resistivity_times_mean_free_path_along_worst_axis_1e-16_ohm_m2": 42.0}, "ground_state": {"method": "r²SCAN+rVV10", "program": "dft", "energy_above_hull_meV_per_atom": 29, "magnetic_order": "none"}, "notes_on_the_results": {"notes": ["The plasma frequency is 4.77 eV in the ab plane and 2.41 along c, with a root mean square of 4.13. On their own k-mesh, these sums have 0.51 states per eV and atom at the Fermi level.", "The resistivity times λ is 13.2 × 10⁻¹⁶ Ω m² in the ab plane and 42.0 along c, with a harmonic mean of 17.1."]}, "run_times": {"this_property": ["r²SCAN+rVV10 single point with band energies, 7 runs (10 atoms, 192 k-points): from 14 s (bands at 40 k-points) to 49 s (bands at 320 k-points) on 16 vCPUs (AMD EPYC), summing to 3.8 min.", "BoltzTraP2, band interpolation and Boltzmann transport, 4 runs (10 atoms, 6 bands): from 4 s (40 irreducible k-points) to 6 s (544 irreducible k-points) on 4 vCPUs (Intel Xeon), summing to 20 s.", "Together these used 62 vCPU-minutes."]}}